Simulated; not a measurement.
{"property": "the formation energy and dipole of a step, from a vicinal face", "crystal": "WSi₂, in the C11b structure", "terrace": "(110)", "step": "the step along [3-31]", "vicinal_face": "(3 2 -3)", "PBEsol_sizes_ang": {"terraces' width": 5.65, "step's period": 7.84, "step's height": 2.27}, "series": ["The step along [3-31] on WSi₂(110), by the terraces' width", "The step along [3-31] between (110) terraces, on the (3 2 -3) faces of C11b crystals, by the crystal"], "method": "Plane-wave PAW DFT in VASP 6.6.1, in r²SCAN+rVV10, PBEsol, RPBE and LDA, with the datasets Si and W_sv (made for PBE), a cutoff of 400 eV and 0.3 eV of first-order Methfessel–Paxton smearing, from which the energies are extrapolated to none. In rVV10, b is 11.95. PBEsol relaxed the atoms, keeping their symmetry, until no force passed 0.008 eV/Å, with rough real-space projectors and 16 k-points in the whole zone. Each method's energy is a single point on that structure, stretched to the method's own bulk lattice, on 83 k-points in PBEsol and as dense a mesh in the others. Each slab's energy includes a small correction for the truncation of its Ewald sum. The runs have no spin. There is no spin–orbit, zero-point or thermal term. No reconstruction was tried, though some real faces and edges have one.", "definitions": "A vicinal face is a regular staircase of terraces and steps, each one layer high. The step's energy is the face's energy less that of its terraces, for each period or length of step, so it includes the steps' interaction at this spacing. The terraces' part is read from a straight line through the energies of relaxed flat slabs of 4 to 11 layers, whose single points have 625 k-points, at as many W atoms for the area projected on the terrace. That fit, and the mean that gives the terrace's work function, weight the thicker slabs more. No edge with partly filled rows or swapped atoms was tried. The dipole is the fall in the work function from the flat terrace's, times the face's area for each period of step and the vacuum's permittivity, and is positive with its positive end outward. Each slab was cut from the bulk crystal with a centre of inversion, so that its two faces are alike, and no atom is held. Lengths are in Å, and atoms are listed from the outermost in. Neighbours are those within 3.13 Å as cut. An atom's move and the mean change in its distances to them are from the slab as cut. Its d centre is the mean energy of its filled d states, relative to the Fermi level.", "known_errors": "This method missed our check against 13 measured step energies, some of which are free energies at high temperature. r²SCAN+rVV10's median error was 17% (PBEsol 11%, LDA 14%, RPBE 41%), within our mark of 20%, but only 61% of clearly different pairs came in the right order, where we asked for 80%. Its eight values on Cu, Ag, Pt and Pb were all within 20%, and two on TiN(100) within 31%. On Nb(110) it was five times the measured value, whose surface probably held oxygen. Its dipoles were 28% under the measured one on Cu(111), and 76% under on Pt(111). In PBEsol tests, steps' energies on Cu(111), Cu(100), Ru(0001), Mo(110) and Ir(111) stayed within ±1.5% in slabs 16 to 24 Å thick. Al's were up to 17% higher at 18 Å than at 24 Å with a denser k-mesh and wider smearing, and their dipoles were up to 3.5 times as large, or of the other sign. From 24 to 36 Å, four of Al's then stayed within ±3%, though their dipoles still moved by 10 to 28%. One on Ir(110) varied by ±9% from 18 to 30 Å, one on Pb(100) by ±10% from 18 to 24 Å, and one on Pb(111) by ±13% from 18 to 36 Å. On wide terraces of Cu and Ag, a k-mesh 1.7 times as dense each way moved them by 1 to 3%. Relaxing in each method moved those on Cu, Ru, Mo and TiN(100) by at most 0.5%. None of 13 steps found a lower structure when shaken in a cell twice as long.", "step_energy_meV_per_period": {"r²SCAN+rVV10": 1171, "PBEsol": 1165, "RPBE": 900, "LDA": 1182}, "step_energy_meV_per_ang": {"r²SCAN+rVV10": 149.2, "PBEsol": 148.6, "RPBE": 113.5, "LDA": 151.3}, "agreement": "The methods agree on its sign, and their range is 26% of their mean.", "changes_in_PBEsol's_energy_per_period_in_numerical_checks": {"a slab about 13 Å thick in place of 18": "+29 meV (3%)", "a k-mesh about 1.25 times as coarse each way": "-1 meV (0%)", "the two flat slabs of the nearest thicknesses in place of the line through all": "-14 meV (1%)"}, "trial_with_spin": "In r²SCAN+rVV10, on the relaxation's k-mesh and begun with 1 μB on each transition-metal atom, the thinner slab kept no moment over 0.05 μB.", "vicinal_face's_surface_energy_J_per_m2": {"r²SCAN+rVV10": 2.91, "PBEsol": 2.764, "RPBE": 2.274, "LDA": 2.825}, "vicinal_face's_work_function_eV": {"r²SCAN+rVV10": 4.42, "PBEsol": 4.42, "RPBE": 4.24, "LDA": 4.6}, "step_dipole_debye_per_period": {"r²SCAN+rVV10": -0.153, "PBEsol": -0.058, "RPBE": -0.088, "LDA": -0.055}, "change_in_PBEsol's_dipole_on_the_thinner_slab": "-0.002 debye (3%)", "in_PBEsol": {"missing_neighbours_per_period_beyond_the_terraces'": 6.0, "fall_in_the_step's_energy_by_relaxation_meV_per_period": 274, "slab": {"face": "(3 2 -3)", "atoms": {"W": 20, "Si": 40}, "thickness_in_the_terrace's_layers": 8.0, "cell_ang": [[7.842, 0.0, 0.0], [1.979, 6.086, 0.0], [0.0, 0.0, 28.0]], "upper_face's_atoms_that_lack_neighbours": ["Si at 1.45 1.55 22.01; 6 neighbours; moved by +0.12 -0.11 +0.02; bonds +0.0%", "Si at 6.47 1.65 21.87; 6 neighbours; moved by -0.08 -0.01 -0.12; bonds -1.0%", "W at 3.95 1.66 21.84; 6 neighbours; moved by +0.02 +0.00 -0.15; bonds -3.8%; d centre -2.27 eV", "Si at 4.58 5.68 21.16; 8 neighbours; moved by -0.02 +0.03 +0.01; bonds -0.8%", "Si at 7.22 5.65 21.14; 8 neighbours; moved by +0.01 +0.00 -0.01; bonds -0.9%", "W at 1.96 5.72 21.03; 8 neighbours; moved by -0.02 +0.07 -0.12; bonds -1.7%; d centre -2.54 eV", "Si at 8.50 3.58 20.46; 9 neighbours; moved by -0.01 +0.02 +0.15; bonds +1.2%", "Si at 3.27 3.57 20.44; 9 neighbours; moved by -0.02 +0.02 +0.13; bonds +0.7%", "W at 5.91 3.57 20.28; 9 neighbours; moved by +0.01 +0.01 -0.03; bonds -0.4%; d centre -2.66 eV"]}}, "terrace's_surface_energy_J_per_m2": {"r²SCAN+rVV10": 2.713, "PBEsol": 2.556, "RPBE": 2.132, "LDA": 2.613}, "terrace's_work_function_eV": {"r²SCAN+rVV10": 4.3, "PBEsol": 4.38, "RPBE": 4.17, "LDA": 4.56}, "bulk_lattices_ang": {"r²SCAN+rVV10": {"a": 3.209, "c": 7.799}, "PBEsol": {"a": 3.204, "c": 7.819}, "RPBE": {"a": 3.242, "c": 7.893}, "LDA": {"a": 3.194, "c": 7.792}}, "run_times": ["r²SCAN+rVV10 fit of a bulk lattice, in VASP (3 atoms): 1,597 s on 16 vCPUs (AMD EPYC).", "PBEsol fit of a bulk lattice, in VASP (3 atoms): 336 s on 16 vCPUs (AMD EPYC).", "RPBE fit of a bulk lattice, in VASP (3 atoms): 430 s on 16 vCPUs (AMD EPYC).", "LDA fit of a bulk lattice, in VASP (3 atoms): 586 s on 16 vCPUs (Intel Xeon).", "PBEsol relaxation of a slab, in VASP, 3 runs (33 to 60 atoms): 431 to 1,231 s each on 32 vCPUs (AMD EPYC).", "r²SCAN+rVV10 single point of a slab, in VASP, 3 runs (33 to 60 atoms): 398 to 5,245 s each on 32 vCPUs (AMD EPYC).", "PBEsol relaxation of a slab, in VASP, 7 runs (12 to 30 atoms): 367 to 2,693 s each on 16 vCPUs (AMD EPYC).", "r²SCAN+rVV10 single point of a slab, in VASP, 7 runs (12 to 30 atoms): 937 to 8,452 s each on 16 vCPUs (AMD EPYC, Intel Xeon).", "PBEsol single point of a slab, in VASP, 4 runs (33 to 60 atoms): 829 to 1,789 s each on 32 vCPUs (AMD EPYC, Intel Xeon).", "PBEsol single point of a slab, in VASP, 7 runs (12 to 30 atoms): 338 to 1,881 s each on 16 vCPUs (AMD EPYC).", "RPBE single point of a slab, in VASP, 2 runs (33 to 60 atoms): 1,084 to 2,054 s each on 32 vCPUs (AMD EPYC, Intel Xeon).", "RPBE single point of a slab, in VASP, 7 runs (12 to 30 atoms): 368 to 2,678 s each on 16 vCPUs (AMD EPYC, Intel Xeon).", "LDA single point of a slab, in VASP, 2 runs (33 to 60 atoms): 1,655 to 1,688 s each on 32 vCPUs (AMD EPYC).", "LDA single point of a slab, in VASP, 7 runs (12 to 30 atoms): 410 to 2,634 s each on 16 vCPUs (AMD EPYC)."]}